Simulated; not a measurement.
{"formula": "CsHg2InBr4", "space_group": "P1", "property": "refractive index and optical absorption", "method": {"name": "r²SCAN+rVV10 by independent particles, moved to HSE06's gap, without excitons, local fields, phonons or spin–orbit coupling", "program": "dft", "known_error": "In our tests on 54 crystals with direct gaps over 1.2 eV, it missed the refractive index measured below the gap by 3% on average, while Abbe numbers were about a quarter too high, and absorption near the edge was often only half the measured."}, "notes": ["If p, d or f levels of Hg form a band edge, spin–orbit coupling mixes them, which can brighten a weak or forbidden transition, though not one that parity forbids, and can shrink the spread between polarisations.", "The onsets share the error of HSE06's gap. In our tests on 150 semiconductors to which it gave 1 to 4 eV, HSE06 missed the measured gap by 0.3 eV on average, and was up to about 1 eV too narrow in ionic ones.", "Coordinates of k are in the reciprocal axes of the conventional cell.", "The remaining notes are on the crystal's structure and ground state.", "The gap of a halide in r²SCAN+rVV10 is typically 25 to 35% too narrow, by our tests."], "caution": "The crystal's structure or ground state is in some doubt; see the notes after the results.", "values": {"refractive_index_at_long_wavelengths": 2.04, "electronic_permittivity": 4.16, "refractive_index_at_589_nm": 2.14, "refractive_index_at_589_nm_by_polarisation": {"at 19° from c": 2.08, "at 29° from b": 2.13, "nearly perpendicular to the bc plane": 2.21}, "birefringence_at_long_wavelengths": 0.084, "birefringence_at_589_nm": 0.129, "abbe_number": 12, "onset_of_direct_absorption_at_1_per_μm_eV": 3.05, "onset_above_band_gap_eV": 0.14, "onset_of_direct_absorption_at_10_per_μm_eV": 3.92, "direct_absorption_at_589_nm_per_μm": 0, "efficiency_of_an_ideal_solar_cell_0.5_μm_thick_by_direct_absorption_percent": 3.8}, "structure": {"cell": {"a": 6.521, "b": 6.862, "c": 6.746, "alpha": 100.23, "beta": 101.44, "gamma": 98.31}, "sites": [["Cs", "1a", 0, 0, 0], ["Hg", "1a", 0.1536, 0.5959, 0.3234], ["Hg", "1a", 0.6861, 0.813, 0.4181], ["In", "1a", 0.5246, 0.3914, 0.8258], ["Br", "1a", 0.2533, 0.1221, 0.5621], ["Br", "1a", 0.436, 0.7394, 0.8695], ["Br", "1a", 0.5658, 0.2735, 0.1635], ["Br", "1a", 0.8828, 0.4302, 0.7374]], "relaxed_in": "r²SCAN+rVV10", "starting_structure": "a calculated one from the Alexandria database"}, "ground_state": {"method": "r²SCAN+rVV10", "program": "dft", "energy_above_hull_meV_per_atom": 109, "magnetic_order": "none"}, "notes_on_the_results": {"notes": ["Every transition is moved up by 0.34 eV, which makes the least direct gap 3.05 eV, as in HSE06. The band gap in HSE06 is 2.91 eV, and without phonons nothing is absorbed between the two.", "The transition across r²SCAN+rVV10's least direct gap, at a point near k = (0.05, −0.25, 0), is weak: its Kane energy 2|p|²/m is 0.37 eV, as a mean over polarisations. The first transition at that point whose mean Kane energy is 1 eV or more lies 1.07 eV higher.", "Some polarisation reaches 1 per μm at 3.05 eV, and at 3.20 eV all of them do, a spread of 0.15 eV. The first polarisation lies at 13° from a and the last at 44° from b, 89° apart.", "Up to 10 eV, the mean ε₂, smoothed by 0.1 eV, has peaks of 0.90 at 3.3 eV, 5.1 at 6.6 eV and 3.7 at 7.6 eV.", "Sunlight (AM1.5G) offers 2.4 mA/cm² above the band gap of 2.91 eV, of which a film 500 nm thick on a mirror, with no reflection at its front, absorbs 1.6 by direct transitions. With only the radiative loss of a perfect absorber with that gap, a film's efficiency would be 3.8%.", "The remaining notes are on the crystal's structure and ground state.", "The crystal's relaxation moved far from the starting structure."]}, "run_times": {"this_property": ["HSE06 single point with band energies (8 atoms, 36 k-points, bands at 9 k-points): 13 s on 16 vCPUs (AMD EPYC).", "r²SCAN+rVV10 single point with independent-particle optics (8 atoms, 64 k-points, 94 bands, k·p interpolation between the k-points): 83 s on 4 vCPUs (Intel Xeon).", "r²SCAN+rVV10 single point with independent-particle optics (8 atoms, 64 k-points, 1 k-point for the optics, 20 empty bands): 57 s on 4 vCPUs (Intel Xeon).", "Together these used 13 vCPU-minutes."]}}